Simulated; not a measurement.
{"formula": "K3Li(SeO3)2", "space_group": "P-3m1", "property": "spin–orbit splittings at the band edges", "method": {"name": "r²SCAN with spin–orbit coupling", "program": "dft", "known_error": "In our tests on 11 semiconductors with no atom heavier than tellurium, r²SCAN's split-off energies were typically 5% under the measured ones (in Carrier and Wei, arXiv:cond-mat/0403409), while its gaps are usually too narrow, and its spin splittings have had only one test against measurement (Sakano et al., arXiv:1205.3005)."}, "notes": ["The bands, and so the gap, were made self-consistent with spin–orbit coupling, with no atom moved.", "The crystal has an inversion, which with time reversal keeps every level twofold, so no band's spins are split.", "Coordinates of k are in the reciprocal axes of the conventional cell.", "The remaining notes are on the crystal's structure and ground state.", "The gap in r²SCAN is typically 20 to 30% too narrow, by our tests."], "values": {"r²SCAN_gap_without_the_coupling_eV": 4.55, "r²SCAN_gap_with_the_coupling_eV": 4.55, "valence_top_at": "near k = (0.08, 0.08, 0.5)", "conduction_bottom_at": "K", "valence_spin_splitting_meV": 0, "valence_spin_splitting_coefficient_α_eV_Å": 0, "conduction_spin_splitting_meV": 0, "conduction_spin_splitting_coefficient_α_eV_Å": 0}, "structure": {"cell": {"a": 5.776, "c": 6.894}, "sites": [["K", "1a", 0, 0, 0], ["K", "2d", "1/3", "2/3", 0.3499], ["Li", "1b", 0, 0, 0.5], ["Se", "2d", "1/3", "2/3", 0.8086], ["O", "6i", 0.1798, 0.8202, 0.705]], "relaxed_in": "r²SCAN", "starting_structure": "a calculated one from the Alexandria database"}, "ground_state": {"method": "r²SCAN", "program": "dft", "energy_above_hull_meV_per_atom": 40, "magnetic_order": "none"}, "notes_on_the_results": {"notes": ["Without the coupling, neither edge is a threefold level that lies clear of the other bands, so no split-off energy is given."]}, "run_times": {"this_property": ["r²SCAN+SOC single point with band energies (12 atoms, 4×4×4 k-mesh, with a search for the band edges over many further k-points): 8 s on 16 vCPUs (Intel Xeon)."]}}